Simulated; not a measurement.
{"series": "Defects on Ga's site in GaSb, at a charge of 0, as scatterers of heat", "what_changes": "the guest", "about": "These values are gathered from the members' own records, and the series may have further members that aren't given here. A pair of members is compared in the methods that have both. The methods disagree on it if two put it in opposite orders, each by more than any stated margin, and it's otherwise too close to tell if one is within that margin. Signs are counted likewise. A percentage is null where the mean size is within the margin. Agreement between methods doesn't show that they're right.", "quantities": [{"quantity": "the thermal resistivity that 1e20 defects per cm³ add at 300 K, in m K/kW", "methods_and_checks": ["Each value is from VASP's force constants in that method, our T-matrix for one defect, and phono3py's Boltzmann equation, with our own sum over the three lowest branches. HSE06 and PBEsol take part of their force constants from r²SCAN, so the three aren't independent. Scattering by free carriers is left out, and for dopants that give them the measured added resistivity is typically four times r²SCAN's. For other impurities r²SCAN's is typically off by a factor of 1.6, either way. Both missed our pass mark of 1.5. Defects nearly always lower the conductivity, so the tally of signs says little here."]}, {"quantity": "the fall in the conductivity, as a mean over directions, at 300 K with 1e20 defects per cm³, in per cent", "methods_and_checks": ["Each value is from VASP's force constants in that method, our T-matrix for one defect, and phono3py's Boltzmann equation, with our own sum over the three lowest branches. HSE06 and PBEsol take part of their force constants from r²SCAN, so the three aren't independent. Scattering by free carriers is left out, and for dopants that give them the measured added resistivity is typically four times r²SCAN's. For other impurities r²SCAN's is typically off by a factor of 1.6, either way. Both missed our pass mark of 1.5. Defects nearly always lower the conductivity, so the tally of signs says little here."]}, {"quantity": "the guest's mean stiffness against being moved alone, as a change in per cent from that of the atom that it replaces", "methods_and_checks": ["Each value is from VASP's force constants in that method, our T-matrix for one defect, and phono3py's Boltzmann equation, with our own sum over the three lowest branches. HSE06 and PBEsol take part of their force constants from r²SCAN, so the three aren't independent. Scattering by free carriers is left out, and for dopants that give them the measured added resistivity is typically four times r²SCAN's. For other impurities r²SCAN's is typically off by a factor of 1.6, either way. Both missed our pass mark of 1.5."]}]}